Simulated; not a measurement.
{"material": "amorphous SiO₂/largely crystalline HfO₂ with an oxide layer of 75% Ge and 25% In", "family": "dipole layers between amorphous silica and largely crystalline hafnia", "design": {"dopant": "In", "codopant": "Ge", "share": 75}, "added_cations_1e14_per_cm2": {"Ge": 5.44, "In": 1.81}, "method": "Learned potentials made this structure. NEP89 quenched the two films, and PET-MAD relaxed them, and then, with every mass set to 25 u, melted the middle of the stack at 5000 K, held it at 3200 K for 4.5 ps, cooled it to 1400 K in 9 ps and then to 100 K, and relaxed it. r²SCAN at 500 eV (PAW, Γ point, dipole correction) then relaxed it for up to 12 steps, towards 0.12 eV/Å. Atoms tagged 0 stayed where the potentials put them, and those tagged 2 moved as one body. The undoped stacks' and crystalline oxides' values were calculated beforehand in the DFT code, with the same PAW files. A threshold shift is the vacuum step of a blank, which is the same stack with a layer of HfO₂, less this stack's.", "check_against_measurements": "This method missed its check: for six elements, differences between mean shifts were 0.32 V off, where 0.25 was allowed and predicting no change gives 0.44. That supports a large change's direction, and not its size. The other quantities are unchecked. No measured shift was compared for Ge. No measured shift was compared for In.", "limits": "There is no silicon channel, gate metal or fixed charge, and the layer was put at the interface by hand. The potentials have no explicit long-range electrostatics. PET-MAD's energies favour large dipoles more than r²SCAN's do, so it probably exaggerates differences between layers. The slab's free faces can set its gap. The melt's height is fixed by an assumed volume for each oxide, which the added thickness mostly repeats.", "note": "This is one small glass. Its step scatters from glass to glass by 0.6 to 1.2 V, depending on the layer, so only the mean of many is a prediction. A state's shares are as the DFT code divides it among the atoms, and another division would give other shares.", "zero_of_the_shifts": "The blank only adds HfO₂ to HfO₂, which should shift nothing, yet its vacuum step lies 0.26 ± 0.05 V from that of the stack with no layer, for an unknown cause. So the zero of these shifts is unsure by about that much, and those from the blank were mostly more negative than the measured ones. This layer's mean shift is negative from the blank and positive from the stack with no layer, so the calculation doesn't show which way it moves a threshold.", "threshold_shift_of_all_cells_V": {"mean": -0.107, "standard_error": 0.071, "cells": 124, "mean_from_the_stack_with_no_layer": 0.168}, "r2SCAN": {"vacuum_step_hafnia_less_silica_eV": 0.134, "slab_gap_eV": 2.345, "highest_filled_state_shares": {"Si": 0.0, "O": 0.94, "Hf": 0.05, "Ge": 0.0, "In": 0.0}, "lowest_empty_state_shares": {"Si": 0.02, "O": 0.55, "Hf": 0.04, "Ge": 0.09, "In": 0.3}, "threshold_shift_V": -2.155, "largest_force_left_eV_per_angstrom": 0.099, "dopants": {"Ge": {"effective_coordination_number": 4.07, "oxygen_bond_angstrom": 1.77, "share_of_its_oxygens_on_Si": 0.14, "share_of_its_oxygens_on_Hf": 0.62}, "In": {"effective_coordination_number": 3.87, "oxygen_bond_angstrom": 2.071, "share_of_its_oxygens_on_Si": 0.12, "share_of_its_oxygens_on_Hf": 0.62}}, "Si_O_Si_bridges": 44, "oxygens_on_one_Si": 8, "O_O_bonds": 0}, "structure_from_the_learned_potentials": {"cell_angstrom": [10.5, 10.5, 29.0], "elements": "Si O O Si O O Si O O O O O O O O O O O Si Si O Si O O O O Si Si O O Si O O Si Si O Si O Si Si O O O O Si Si O O O O O O O Si Si O O O Si Si Si O O Si O O O Si O O O Si O Hf Hf O Hf O O O Hf O O Hf O O O O O O Hf Hf Hf O O O O Hf O Hf Hf O O Hf Hf O O Hf O Hf Hf O Hf O Hf O Hf O O O O O Hf O O Hf O O O Hf O O O O O O O O O O O Hf O Hf Ge O In Ge O O O O O O O O Ge Ge O O Ge O In O O Ge O", "tags": "11011001011100100110111101100100010001010000011110010010001101101000101011122212211221222112121122221112122112222112111122112212112121122122111211111111111111111111111", "positions_angstrom": [[3.975, 9.539, 11.361], [3.16, 6.779, 9.645], [6.627, 9.704, 5.314], [0.133, 0.92, 11.35], [7.259, 6.738, 11.714], [6.718, 4.893, 7.507], [4.509, 2.993, 8.221], [5.875, 2.939, 9.08], [7.6, 8.615, 7.605], [3.439, 3.132, 12.566], [4.785, 6.132, 11.407], [6.248, 7.921, 9.709], [5.556, 5.339, 5.17], [1.045, 4.351, 5.831], [4.148, 9.768, 9.769], [8.348, 3.036, 8.171], [1.243, 9.675, 5.444], [7.549, 4.526, 10.19], [0.47, 5.002, 11.708], [0.204, 8.68, 6.221], [5.246, 8.662, 11.975], [5.843, 7.342, 11.179], [3.847, 0.532, 11.969], [0.692, 7.647, 10.081], [4.457, 6.346, 7.29], [9.36, 1.102, 12.35], [2.098, 7.266, 10.766], [7.862, 9.688, 6.39], [9.864, 2.401, 6.134], [0.9, 4.488, 10.251], [4.021, 10.445, 8.33], [7.293, 3.114, 5.722], [2.915, 6.08, 5.197], [1.097, 2.985, 9.735], [3.371, 5.82, 8.353], [4.822, 3.277, 6.641], [7.117, 3.914, 8.751], [8.863, 9.075, 9.756], [1.555, 5.878, 6.087], [7.783, 8.81, 16.37], [3.652, 4.265, 8.77], [3.831, 10.454, 5.21], [1.917, 5.953, 7.668], [3.85, 1.557, 8.42], [6.113, 4.17, 6.169], [2.835, 1.816, 11.852], [5.59, 1.408, 17.817], [9.577, 5.778, 11.601], [0.306, 3.81, 12.794], [1.891, 1.73, 6.063], [5.171, 9.845, 7.348], [2.451, 2.314, 10.338], [8.015, 0.734, 6.879], [0.844, 2.901, 6.567], [8.245, 5.887, 10.717], [9.223, 9.119, 5.712], [2.683, 10.059, 7.495], [0.941, 3.118, 8.181], [10.464, 8.96, 9.443], [7.747, 8.092, 9.083], [2.395, 0.167, 6.008], [1.792, 6.036, 11.908], [8.242, 10.411, 16.375], [8.362, 2.306, 6.7], [0.506, 10.165, 10.398], [4.749, 7.971, 5.291], [0.517, 7.113, 5.829], [4.431, 6.442, 5.676], [8.476, 6.654, 9.298], [0.293, 8.938, 7.828], [10.369, 2.122, 10.301], [5.069, 9.499, 5.749], [4.963, 5.514, 18.6], [6.501, 2.043, 19.698], [9.106, 7.505, 18.669], [3.717, 9.153, 22.01], [4.834, 7.405, 22.299], [6.199, 0.402, 23.772], [2.474, 7.274, 19.819], [3.716, 5.658, 22.011], [4.832, 0.404, 22.297], [6.422, 3.2, 15.378], [3.106, 0.557, 16.458], [7.498, 9.147, 23.4], [3.717, 2.156, 22.009], [7.618, 7.546, 20.077], [8.967, 5.651, 22.011], [6.244, 2.148, 21.813], [8.642, 0.398, 23.822], [7.192, 8.59, 17.863], [6.603, 5.799, 19.772], [2.249, 9.152, 23.404], [1.182, 5.839, 19.694], [3.393, 3.906, 23.823], [5.125, 7.509, 20.066], [2.365, 4.036, 19.851], [8.642, 3.896, 23.821], [4.832, 3.906, 22.297], [8.647, 7.4, 23.828], [7.494, 2.147, 23.398], [3.872, 5.068, 12.796], [9.943, 9.247, 18.215], [7.52, 3.919, 19.898], [2.246, 2.154, 23.399], [5.23, 7.361, 14.743], [0.95, 3.904, 23.773], [8.969, 9.147, 22.01], [3.798, 7.263, 18.433], [3.532, 3.096, 17.423], [10.086, 7.399, 22.302], [10.082, 3.899, 22.298], [0.998, 9.143, 21.82], [7.497, 5.648, 23.4], [7.702, 0.262, 19.57], [9.357, 0.538, 18.447], [3.398, 7.406, 23.83], [1.244, 2.247, 19.765], [8.063, 2.3, 18.034], [5.617, 5.228, 13.801], [9.431, 4.334, 16.355], [6.245, 9.146, 21.816], [6.205, 7.4, 23.773], [2.329, 6.116, 15.821], [10.313, 3.923, 20.068], [6.2, 3.902, 23.771], [2.246, 5.654, 23.403], [4.935, 3.437, 19.969], [0.994, 2.148, 21.815], [2.704, 8.54, 11.564], [9.045, 4.117, 18.47], [6.245, 5.649, 21.815], [4.533, 9.172, 17.968], [0.995, 5.648, 21.817], [5.245, 0.413, 20.212], [10.369, 5.872, 18.131], [3.393, 0.405, 23.822], [8.966, 2.147, 22.007], [10.359, 0.791, 20.111], [0.955, 7.399, 23.778], [0.951, 0.404, 23.772], [4.192, 9.05, 14.893], [6.249, 9.22, 19.64], [2.775, 1.154, 19.185], [10.083, 0.398, 22.298], [3.52, 9.352, 16.46], [6.839, 8.468, 15.141], [7.107, 1.606, 16.295], [9.401, 6.02, 15.756], [7.941, 5.833, 14.754], [2.575, 5.555, 17.847], [10.257, 7.206, 20.249], [2.203, 4.225, 15.281], [8.988, 7.649, 16.411], [1.403, 1.206, 12.355], [0.463, 6.38, 15.132], [9.871, 2.068, 14.877], [3.812, 1.405, 17.825], [3.768, 4.204, 18.759], [3.353, 6.49, 14.052], [7.872, 5.758, 18.192], [9.522, 2.614, 13.284], [2.39, 8.076, 16.883], [0.728, 3.106, 16.01], [8.01, 3.494, 13.07], [4.538, 6.693, 16.359], [7.097, 4.363, 14.3], [0.228, 2.282, 17.901]]}, "structure_after_r2SCAN": {"cell_angstrom": [10.5, 10.5, 29.0], "elements": "Si O O Si O O Si O O O O O O O O O O O Si Si O Si O O O O Si Si O O Si O O Si Si O Si O Si Si O O O O Si Si O O O O O O O Si Si O O O Si Si Si O O Si O O O Si O O O Si O Hf Hf O Hf O O O Hf O O Hf O O O O O O Hf Hf Hf O O O O Hf O Hf Hf O O Hf Hf O O Hf O Hf Hf O Hf O Hf O Hf O O O O O Hf O O Hf O O O Hf O O O O O O O O O O O Hf O Hf Ge O In Ge O O O O O O O O Ge Ge O O Ge O In O O Ge O", "tags": "11011001011100100110111101100100010001010000011110010010001101101000101011122212211221222112121122221112122112222112111122112212112121122122111211111111111111111111111", "positions_angstrom": [[4.052, 9.589, 11.366], [3.203, 6.77, 9.659], [6.627, 9.704, 5.314], [0.208, 0.982, 11.399], [7.326, 6.76, 11.702], [6.718, 4.893, 7.507], [4.509, 2.993, 8.221], [5.876, 2.941, 9.074], [7.6, 8.615, 7.605], [3.529, 3.194, 12.598], [4.819, 6.168, 11.532], [6.273, 7.882, 9.71], [5.556, 5.339, 5.17], [1.045, 4.351, 5.831], [4.179, 9.779, 9.76], [8.348, 3.036, 8.171], [1.243, 9.675, 5.444], [7.548, 4.538, 10.183], [0.568, 5.053, 11.706], [0.204, 8.68, 6.221], [5.335, 8.719, 11.955], [5.884, 7.349, 11.211], [3.955, 0.593, 11.949], [0.766, 7.709, 10.092], [4.457, 6.346, 7.29], [9.49, 1.194, 12.457], [2.164, 7.304, 10.796], [7.862, 9.688, 6.39], [9.864, 2.401, 6.134], [1.032, 4.545, 10.249], [4.021, 10.445, 8.33], [7.293, 3.114, 5.722], [2.915, 6.08, 5.197], [1.173, 3.03, 9.745], [3.371, 5.82, 8.353], [4.822, 3.277, 6.641], [7.117, 3.914, 8.751], [8.881, 9.059, 9.758], [1.555, 5.878, 6.087], [8.024, 8.98, 16.559], [3.652, 4.265, 8.77], [3.831, 10.454, 5.21], [1.917, 5.953, 7.668], [3.85, 1.557, 8.42], [6.113, 4.17, 6.169], [2.934, 1.882, 11.871], [5.915, 1.598, 18.008], [9.634, 5.749, 11.55], [0.454, 3.881, 12.811], [1.891, 1.73, 6.063], [5.171, 9.845, 7.348], [2.527, 2.362, 10.35], [8.015, 0.734, 6.879], [0.844, 2.901, 6.567], [8.287, 5.884, 10.703], [9.223, 9.119, 5.712], [2.683, 10.059, 7.495], [0.941, 3.118, 8.181], [10.489, 8.99, 9.461], [7.769, 8.075, 9.081], [2.395, 0.167, 6.008], [1.825, 6.129, 11.951], [8.504, 10.569, 16.527], [8.362, 2.306, 6.7], [0.487, 10.225, 10.405], [4.749, 7.971, 5.291], [0.517, 7.113, 5.829], [4.431, 6.442, 5.676], [8.512, 6.643, 9.272], [0.293, 8.938, 7.828], [10.445, 2.198, 10.36], [5.069, 9.499, 5.749], [5.289, 5.747, 18.764], [6.837, 2.251, 19.897], [9.44, 7.691, 18.855], [4.078, 9.37, 22.209], [5.196, 7.622, 22.498], [6.561, 0.619, 23.97], [2.805, 7.476, 19.977], [4.077, 5.875, 22.209], [5.193, 0.621, 22.495], [6.72, 3.401, 15.574], [3.428, 0.783, 16.585], [7.859, 9.364, 23.598], [4.078, 2.373, 22.207], [7.965, 7.747, 20.281], [9.329, 5.868, 22.21], [6.605, 2.365, 22.012], [9.003, 0.615, 24.02], [7.472, 8.766, 18.063], [6.927, 6.016, 19.96], [2.611, 9.369, 23.602], [1.513, 6.04, 19.893], [3.754, 4.122, 24.022], [5.456, 7.733, 20.233], [2.724, 4.244, 20.022], [9.003, 4.113, 24.019], [5.193, 4.123, 22.495], [9.008, 7.616, 24.026], [7.856, 2.364, 23.596], [4.032, 5.115, 13.028], [10.237, 9.436, 18.364], [7.873, 4.131, 20.09], [2.608, 2.371, 23.598], [5.438, 7.538, 14.862], [1.312, 4.121, 23.971], [9.33, 9.364, 22.209], [4.113, 7.483, 18.589], [3.91, 3.324, 17.559], [10.447, 7.616, 22.501], [10.443, 4.116, 22.496], [1.359, 9.36, 22.018], [7.858, 5.865, 23.598], [8.048, 0.467, 19.753], [9.698, 0.733, 18.635], [3.76, 7.623, 24.028], [1.581, 2.469, 19.961], [8.398, 2.496, 18.214], [5.823, 5.321, 13.906], [9.679, 4.546, 16.523], [6.607, 9.362, 22.014], [6.566, 7.616, 23.972], [2.585, 6.306, 15.992], [10.665, 4.12, 20.261], [6.562, 4.119, 23.97], [2.608, 5.871, 23.601], [5.289, 3.656, 20.125], [1.355, 2.365, 22.014], [2.785, 8.586, 11.569], [9.374, 4.321, 18.668], [6.606, 5.866, 22.013], [4.806, 9.378, 18.066], [1.356, 5.865, 22.016], [5.594, 0.62, 20.407], [10.696, 6.046, 18.328], [3.754, 0.622, 24.02], [9.328, 2.364, 22.206], [10.705, 1.002, 20.282], [1.317, 7.616, 23.977], [1.312, 0.621, 23.971], [4.4, 9.207, 15.01], [6.608, 9.43, 19.866], [3.101, 1.393, 19.324], [10.444, 0.615, 22.496], [3.774, 9.562, 16.596], [7.047, 8.596, 15.358], [7.422, 1.805, 16.496], [9.627, 6.208, 15.87], [8.234, 5.977, 14.781], [2.892, 5.752, 17.997], [10.603, 7.417, 20.431], [2.471, 4.411, 15.359], [9.228, 7.809, 16.566], [1.516, 1.23, 12.358], [0.716, 6.544, 15.299], [10.093, 2.262, 14.995], [4.14, 1.627, 17.964], [4.113, 4.416, 18.915], [3.556, 6.638, 14.164], [8.193, 5.966, 18.39], [9.69, 2.707, 13.386], [2.651, 8.272, 17.013], [0.958, 3.326, 16.136], [8.176, 3.587, 13.171], [4.776, 6.86, 16.468], [7.336, 4.511, 14.418], [0.554, 2.516, 18.063]]}, "run_times": ["melt and quench of 2 cells with the learned potential PET-MAD, 64 runs (167 atoms): 2,345 to 8,513 s each on 4 vCPUs (AMD EPYC, Intel Xeon).", "r²SCAN relaxation, 126 runs (167 atoms): 116 to 744 s each on 16 vCPUs (AMD EPYC, Intel Xeon).", "HSE06 single point, 4 runs (167 atoms): 436 to 985 s each on 16 vCPUs (AMD EPYC, Intel Xeon).", "r²SCAN relaxation (167 atoms): 988 s on 16 vCPUs (Intel Xeon)."]}